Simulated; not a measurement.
{"formula": "MgBe2S3", "space_group": "Cc", "property": "Seebeck coefficient against doping and temperature", "of": {"carriers": "holes"}, "method": {"name": "Boltzmann equation at a constant relaxation time, on HSE06's bands with spin–orbit coupling, as our own script fitted them to its levels and r²SCAN's", "program": "The DFT code and BoltzTraP2 26.3.1", "known_error": "In our only tests with gaps over 1 eV in r²SCAN, on three oxides and TiCoSb, whose gaps reach 2.2 eV, it fell short of all 14 measured coefficients, typically by a third."}, "notes": ["BoltzTraP2 interpolated the bands from 406 k-points that symmetry leaves distinct, and misses further points near the edges by about 2 meV.", "Each mass is that of one parabolic band with as many holes and the same conductivity or Seebeck coefficient.", "The values without an axis are for grains of all orientations side by side. In so low a symmetry the axes are the conductivity's principal ones, which are found anew at each doping and temperature.", "While one sign of carrier conducts, the coefficient depends on how the relaxation time changes with energy, and not on its length. The second set of values has scattering in proportion to the density of states, which in doped crystals missed measurements by more, nearly always falling short, and sometimes had the wrong sign.", "Doping only moves the Fermi level in the static crystal's bands, which is crude at 10²¹ per cm³. Phonon drag and polarons are left out, and whether the crystal can be so doped or so heated isn't calculated.", "The remaining notes are on the crystal's structure and ground state.", "The gap in r²SCAN is typically 20 to 30% too narrow, by our tests."], "caution": "Some of these results are doubtful; see the notes after them.", "values": {"net_doping_per_cm3": [1e+18, 1e+19, 1e+20, 1e+21], "seebeck_coefficient_microvolt_per_K": {"300 K": [552, 358, 190, 82], "600 K": [690, 492, 302, 139], "900 K": [753, 555, 359, 176]}, "seebeck_coefficient_with_scattering_by_density_of_states_microvolt_per_K": {"300 K": [447, 254, 98, 41], "600 K": [581, 384, 200, 77], "900 K": [659, 461, 269, 110]}, "seebeck_coefficient_by_axis_microvolt_per_K": {"best conducting": {"300 K": [531, 336, 166, 68], "600 K": [661, 463, 274, 122], "900 K": [729, 531, 336, 161]}, "second": {"300 K": [597, 403, 230, 93], "600 K": [725, 527, 333, 154], "900 K": [777, 579, 382, 190]}, "third": {"300 K": [591, 397, 225, 95], "600 K": [723, 525, 330, 151], "900 K": [772, 574, 377, 185]}}, "conductivity_over_relaxation_time_1e18_per_ohm_m_s": {"300 K": [0.03, 0.29, 2.7, 24], "600 K": [0.025, 0.25, 2.4, 22], "900 K": [0.022, 0.22, 2.2, 21]}, "conductivity_over_relaxation_time_by_axis_1e18_per_ohm_m_s": {"best conducting": {"300 K": [0.06, 0.59, 5.0, 32], "600 K": [0.041, 0.4, 3.8, 30], "900 K": [0.032, 0.32, 3.1, 26]}, "second": {"300 K": [0.016, 0.16, 1.7, 21], "600 K": [0.019, 0.19, 1.9, 21], "900 K": [0.019, 0.2, 2.0, 20]}, "third": {"300 K": [0.013, 0.13, 1.4, 17], "600 K": [0.015, 0.15, 1.6, 17], "900 K": [0.015, 0.16, 1.6, 16]}}, "fermi_level_below_the_valence_band_top_eV": {"300 K": [-0.09, -0.03, 0.04, 0.17], "600 K": [-0.26, -0.14, -0.02, 0.15], "900 K": [-0.46, -0.28, -0.1, 0.11]}, "conductivity_mass_in_electron_masses": {"300 K": [0.95, 0.96, 1.0, 1.2], "600 K": [1.1, 1.1, 1.2, 1.3], "900 K": [1.3, 1.3, 1.3, 1.4]}, "seebeck_mass_in_electron_masses": {"300 K": [1.6, 1.6, 1.9, 2.9], "600 K": [2.3, 2.3, 2.4, 2.7], "900 K": [2.5, 2.5, 2.5, 2.6]}, "highest_power_factor_over_relaxation_time_1e10_W_per_m_K2_s": {"300 K": 16, "600 K": 43, "900 K": 64}, "doping_at_that_power_factor_per_cm3": {"300 K": 1e+21, "600 K": 1e+21, "900 K": 1e+21}, "seebeck_coefficient_at_that_power_factor_microvolt_per_K": {"300 K": 84, "600 K": 139, "900 K": 176}, "with_a_coefficient_of_at_least_100_microvolt_per_K": {"highest_power_factor_over_relaxation_time_1e10_W_per_m_K2_s": {"300 K": 15}, "doping_at_that_power_factor_per_cm3": {"300 K": 6e+20}, "seebeck_coefficient_at_that_power_factor_microvolt_per_K": {"300 K": 101}}, "gap_of_these_bands_eV": 4.1}, "structure": {"cell": {"a": 6.264, "b": 10.977, "c": 6.203, "beta": 108.31}, "sites": [["Mg", "4a", 0, 0.0883, 0], ["Be", "4a", 0.0028, 0.4168, 0.994], ["Be", "4a", 0.4956, 0.243, 0.9931], ["S", "4a", 0.3538, 0.3978, 0.0944], ["S", "4a", 0.3583, 0.2302, 0.627], ["S", "4a", 0.4072, 0.0803, 0.1303]], "relaxed_in": "r²SCAN", "starting_structure": "a calculated one from the Alexandria database"}, "ground_state": {"method": "r²SCAN", "program": "dft", "energy_above_hull_meV_per_atom": 66, "magnetic_order": "none"}, "notes_on_the_results": {"notes": ["The bands are r²SCAN's, corrected by a fit to HSE06's own levels at 58 k-points. Near the edges the fit misses a point that is left out of it by about 1 meV, on average.", "The bands have a gap of 4.10 eV, against a gap of 3.59 eV in r²SCAN with spin–orbit coupling.", "Within 0.3 eV of their top, the valence bands have maxima at Γ (one valley), at Γ (one valley, 0.06 eV lower) and at Γ (one valley, 0.15 eV lower).", "The highest power factor is sought among the dopings of 10¹⁷ to 10²¹ per cm³ that give the coefficient the carriers' own sign, and leave the Fermi level within 0.5 eV of the gap. At 600 and 900 K it is still rising at one of those limits. At 300 K its coefficient is under 100 μV/K in size, so the carriers' own conduction of heat would leave a poor thermoelectric."]}, "run_times": {"this_property": ["r²SCAN+SOC single point with band energies, 5 runs (12 atoms, 60 k-points): from 11 s (bands at 10 k-points) to 35 s (bands at 171 k-points) on 16 vCPUs (AMD EPYC), summing to 1.9 min.", "Gaussian-process model of a hybrid's correction to the bands, 3 runs: 3 s each on 4 vCPUs (AMD EPYC), summing to 9 s.", "HSE06+SOC single point with band energies, 2 runs (12 atoms, 3×3×3 k-mesh, light settings): 77 s (bands at 20 k-points) and 2.2 min (bands at 28 k-points) on 16 vCPUs (AMD EPYC).", "BoltzTraP2, band interpolation and Boltzmann transport (12 atoms, 16 bands, 406 irreducible k-points): 8 s on 4 vCPUs (AMD EPYC).", "BoltzTraP2, band interpolation and search for valleys (12 atoms, 16 bands, 406 irreducible k-points): 4 s on 4 vCPUs (AMD EPYC).", "Together these used 88 vCPU-minutes."]}}